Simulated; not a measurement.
{"formula": "La4PtO7", "space_group": "C2/m", "property": "large polarons", "method": {"name": "r²SCAN, by Fröhlich's model and Feynman's solution of it, from the band masses, the Born charges and the vibrations at Γ", "program": "dft", "known_error": "In our tests on six simple semiconductors and halides, the electrons' coupling lay within 20% of the value that follows from measurements in five (listed by Devreese, arXiv:cond-mat/0004497) and was half of it in CuCl (whose measured phonon we took from memory), and holes, edges of d or f bands and compounds of Pb, Bi or Po weren't tested."}, "notes": ["Spin–orbit coupling is left out. Where an edge is made of the levels of Pt, other than s levels, it can change that carrier's mass severalfold, and the other values change with the mass.", "Masses are in electron masses, at the polar phonons' energy from each band edge, and α is the Fröhlich coupling. The model leaves out short-range forces, which can trap a carrier whatever its α.", "Here k is in the reciprocal vectors of the cell that is given."], "caution": "Some of these results are doubtful; see the notes after them.", "values": {"electron_frohlich_coupling": null, "electron_polaron_binding_meV": null, "electron_polaron_mass_m_e": null, "hole_frohlich_coupling": null, "hole_polaron_binding_meV": null, "hole_polaron_mass_m_e": null, "mean_longitudinal_polar_phonon_meV": null}, "structure": {"cell": {"a": 13.441, "b": 4.053, "c": 9.372, "beta": 132.99}, "sites": [["La", "4i", 0.2497, 0, 0.8395], ["La", "4i", 0.4159, 0, 0.6142], ["Pt", "2a", 0, 0, 0], ["O", "2b", 0, 0.5, 0], ["O", "4i", 0.0893, 0, 0.891], ["O", "4i", 0.2022, 0, 0.5525], ["O", "4i", 0.3693, 0, 0.3067]], "relaxed_in": "r²SCAN", "starting_structure": "a calculated one, made by putting other elements into a structure from the Materials Project or the Crystallography Open Database and relaxing it with the learned potential PET-OMat"}, "ground_state": {"method": "r²SCAN", "program": "dft", "energy_above_hull_meV_per_atom": 14, "magnetic_order": "none"}, "notes_on_the_results": {"notes": ["A vibration at Γ is imaginary, at 204i cm⁻¹, so the crystal would distort. That vibration's kinetic energy is 93% O.", "ε∞ is 5.08. What follows is for the undistorted crystal, and leaves out any vibration that stays imaginary with the long wave's own field. By the others, 1/ε∞ − 1/ε₀, as a mean over directions, is 0.164. The longitudinal polar modes that screen most lie between 10 and 81 meV. One mean stands for them only roughly. Of all this, only ε∞ counts as a value.", "Electrons, at the zone-boundary point k = (1, 0, −0.5): the conductivity mass is 0.40, and α uses ⟨√m⟩² = 0.81. Summed over the polar modes, α is 3.05, and with a mean phonon of 41 meV the length √(ħ/2mω) is 10.7 Å. The polaron is bound by 131 meV, and its mass is 1.7. With the band's anisotropy, the coupling is taken to add to the polaron's mass as α = 5.17 would in a round band. By direction and band, the masses run from about 0.15 to 16 or more, so one mass stands for them only roughly. None of these numbers for the electrons counts as a value, since the crystal would distort.", "Holes, at the zone-boundary point k = (0.5, 0.5, 0): the conductivity mass is 1.7, and α uses ⟨√m⟩² = 2.7. Summed over the polar modes, α is 5.33, and with a mean phonon of 43 meV the length √(ħ/2mω) is 5.7 Å. The polaron is bound by 246 meV, and its mass is 60. With the band's anisotropy, the coupling is taken to add to the polaron's mass as α = 8.15 would in a round band. By direction and band, the masses run from about 0.69 to 27 or more, so one mass stands for them only roughly. The polaron's mass is unsure, since at so strong a coupling it rises steeply with any error in α, and the carrier may trap itself. None of these numbers for the holes counts as a value, since the crystal would distort.", "With so narrow a calculated gap, ε∞ and a light band's mass can be far off, and the polarons' values with them.", "The remaining notes are on the crystal's structure and ground state.", "The crystal lies 14 meV per atom above another structure of this formula, one built by analogy in space group P-1.", "In our tests on compounds of Rh, Ir, Pd, Pt or Au with oxygen or a halogen, so narrow a gap in r²SCAN was typically 45 to 65% narrower than HSE06's, which may itself be too wide."]}, "run_times": {"this_property": ["r²SCAN DFPT Γ-point phonons, permittivity and Born charges with their ground state (12 atoms, 144 k-points, 288-point k-mesh for the density and further k-points of its own for the field's response): 40 min on 4 vCPUs (AMD EPYC 7571).", "r²SCAN single point with band energies, 2 runs (12 atoms, 144 k-points): 9 s (bands at 105 k-points) and 15 s (bands at 189 k-points) on 16 vCPUs (AMD EPYC).", "Together these used 2.7 vCPU-hours."]}}